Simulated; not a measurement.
{"formula": "Dy2CuGe4O12", "space_group": "P-1", "property": "barrier to an ion's migration", "of": {"ion": "Cu", "charge": 2, "mechanism": "vacancy", "path": "the easiest"}, "method": {"name": "r²SCAN in a supercell, on paths from nudged elastic bands in the learned potential PET-OMat", "program": "Our DFT code, with UPET 0.3.1 and ASE 3.30 for the paths", "known_error": ""}, "notes": ["The barrier is the least energy, above the lowest form of one isolated vacancy, at which the hops that were found join into an endless path. The energy to make the vacancy, its binding to other defects, and zero-point motion are left out.", "The supercell has 76 atoms and repeats every 9.5 Å, with the crystal's lattice held. The vacancy is made by removing Cu²⁺, against a uniform background charge, so no polaron goes with it.", "The potential's own figures and the size corrections come from structures that the learned potential PET-OMat relaxed and DFT didn't. The potential was trained on PBE, and has no notion of charge.", "Each energy has its own size correction, for the strain between the defect and its periodic copies, which the potential finds in a cell of 304 atoms. By a sum over point charges, the charge's interaction with its copies makes the barrier too high by about 1.0 eV divided by the static permittivity, which wasn't calculated.", "The search follows a limited number of forms and hops, and can miss a lower path.", "Fixed settings of the search for hops, unless a run says otherwise: BFGS relaxes the defect's forms to 0.015 eV/Å or for 150 steps, whichever comes first. Each hop is first relaxed halfway along, in up to 5 of the roomiest ways past the atoms in between. Only hops that may bear on a barrier, and a few more, get a band, by one of those ways. Another way gets one only if its middle lies below that band's top, so a lower way can be missed. A band starts with 5 to 9 images between its ends, and has springs of 1 eV/Å² and the improved tangent. FIRE moves it to 0.3 eV/Å or for 25 steps, and then, with its top image climbing and looser limits for the others, to 0.04 eV/Å or for 80 steps. A band that passes a resting place is split there. A top image that hasn't settled is then moved on its own, by BFGS. A hop is given up if its ends relax to other places, if over 0.12 eV/Å is left on its top image, or if an atom jumps over 2.2 Å between images. In a larger cell BFGS relaxes each form and saddle to 0.01 eV/Å or for 110 steps, with a saddle kept from moving along its unstable mode, or along its band if none is found. It counts as lost there if its fastest atom's distance to one of its 4 nearest neighbours changes by over 0.3 Å. Any band still running 120 minutes into the search is stopped, and so is any relaxation at 180 minutes.", "Fixed settings of the denser bands in PET-OMat: up to 12 hops that still have no saddle, and may decide the easiest path or the barrier that was asked for, get such bands from two starts, and keep the lower. Those have 7 to 35 images between their ends, whatever number the run has set, and springs of 5 eV/Å². FIRE moves them whole for up to 250 steps, and only then do their top images climb, by BFGS. They are given up 220 minutes into the search, and in this potential the search's other two limits on time are 180 minutes longer than usual.", "Fixed settings of DFT's correction of a hop: it takes up to 10 quasi-Newton steps, which start from the potential's force constants and move no atom over 0.2 Å. They end once the next is predicted to change the energy by under 0.02 eV, or 0.06 after the last that is allowed, and that change is added. A saddle whose first forces reach 0.15 eV/Å (rms) is also tested by a step off it, if any step is left.", "The remaining notes are on the crystal's structure and ground state.", "Dy is calculated as trivalent, with its 4f electrons held in the core, so their moment and levels are left out. Its PAW file is pslibrary's, regenerated with an added f projector that was set by agreement with VASP.", "r²SCAN can choose the wrong magnetic order, or give one to a crystal that really has none."], "caution": "Some of these results are doubtful; see the notes after them.", "structure": {"cell": {"a": 4.921, "b": 7.199, "c": 7.908, "alpha": 66.46, "beta": 87.18, "gamma": 77.35}, "sites": [["Dy", "2i", 0.0476, 0.7686, 0.4532], ["Cu", "1a", 0, 0, 0], ["Ge", "2i", 0.4203, 0.3826, 0.7951], ["Ge", "2i", 0.461, 0.1665, 0.2229], ["O", "2i", 0.218, 0.4222, 0.6062], ["O", "2i", 0.228, 0.0651, 0.3885], ["O", "2i", 0.2476, 0.0076, 0.7977], ["O", "2i", 0.2525, 0.7736, 0.1918], ["O", "2i", 0.2664, 0.3046, 0.0103], ["O", "2i", 0.4134, 0.6556, 0.7137]], "relaxed_in": "r²SCAN", "starting_structure": "a measured one from the Crystallography Open Database"}, "values": {"barrier_eV": 1.82, "path_crosses_the_crystal": "along a", "hops_calculated_in_DFT": [{"between": "two Cu sites", "length_Å": 4.92, "direction": "along a", "saddle_above_the_lowest_form_eV": 1.82}], "neighbours_of_the_moving_ion": {"at_the_limiting_saddle": "4 O at 1.88 to 2.06 Å and 4 Ge at 2.57 to 2.92 Å", "nearest_other_atom_there": "O at 2.99 Å", "nearest_O_there_had_they_not_moved": "1.73 to 2.41 Å", "nearest_O_when_it_is_on_its_lattice_site": "4 at 1.95 Å"}, "size_correction_in_the_barrier_eV": -0.18, "by_the_learned_potential_alone": {"barrier_eV": 1.85, "energies_along_the_limiting_hop_without_size_correction_eV": [0.0, 0.24, 1.69, 2.03, 1.61, 1.46, 1.62, 2.03, 1.63, 0.22, 0.0], "limiting_hop_bows_by_Å": 0.3}}, "ground_state": {"method": "r²SCAN", "program": "our DFT code", "energy_above_hull_meV_per_atom": 24, "magnetic_order_without_4f_moments": "ferromagnetic", "kind_of_order_is_decided_in_this_method": false}, "notes_on_the_results": {"notes": ["In the potential, and before any correction for the cell's size, the limiting hop has a resting place on the way, 0.57 eV below the saddle.", "The supercell's net moment is 3.0 μB with the vacancy at rest, and 3.0 at the saddle, where the moving Cu has 0.6. Each was started from one pattern of spins, and other states of the spins or orbitals, which weren't searched, could shift the barrier.", "On the potential's vacancy and saddle, r²SCAN found forces of 0.28 eV/Å (rms). Relaxing them in r²SCAN moved atoms by up to 0.09 Å. That took 2 steps for the vacancy and 4 steps for the saddle.", "No barrier is given for all three directions, since Cu's sites don't join up in all three directions by hops of up to 7.0 Å, the longest that the search follows in so small a supercell.", "For such a defect a potential can be much farther from DFT than for a simple ion in a salt. To the potential this lattice is squeezed, with a mean pressure of 3.5 GPa, which can shift its own values. PET-OMat takes no spins as input, and learned mostly from parallel ones.", "In the supercell the potential has 2.03 eV for the saddle that limits its own easiest path, and on the same structures, with no atom moved, a second potential, MACE-MPA-0, has 1.91 eV.", "The remaining notes are on the crystal's structure and ground state.", "The magnetic order is undecided, since the lowest states are too close to rank with confidence.", "The gap depends on the order: in r²SCAN and on the same k-points, another state, with opposed spins and no net moment, has a gap that is 0.08 eV wider.", "Without a U, the gap in r²SCAN of a compound with moments on an open d shell can be several times too narrow."]}, "run_times": {"this_property": ["The learned potential PET-OMat, relaxations and nudged elastic bands for a vacancy's hops, then single points of the smaller cell in MACE-MPA-0 (75 atoms, at least 1 path, minima and saddles relaxed again with 303 atoms): 4.3 min on 16 vCPUs (Intel Xeon).", "The learned potential PET-OMat, finite-difference Hessian to precondition DFT's steps, 2 runs (75 atoms): 74 to 75 s each on 4 vCPUs (AMD EPYC).", "Our DFT code, r²SCAN single point, 8 runs (75 atoms, 1 k-point, spin-polarised, charged cell): 59 to 75 s each on 4 vCPUs (Intel Xeon), summing to 9.4 min.", "Together these used 1.9 vCPU-hours."]}}